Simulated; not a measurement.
{"title": "On α-AlF₃(01-12) at its fivefold site, one Al atom takes 2 tfac in exchange for the surface's halide", "sort": "ligand exchange", "process": "A model of a step in thermal atomic layer etching. Materials and reagents are varied systematically, so this pair needn't be a known or workable etch.", "surface": "α-AlF₃(01-12) at its fivefold site. The reacting atom is one of the top Al atoms, chosen for its low coordination. It starts with 5 F as neighbours, of which no F is terminal.", "notation": "Each energy is that of its equation's right side less the left, so it's negative where energy is released. What isn't in square brackets is a gas. tfac is trifluoroacetylacetonate.", "series": [{"series": "On fluorides and fluorinated surfaces, a metal atom takes 2 tfac in exchange for the surface's halide", "what_changes": "the surface", "here": "α-AlF₃(01-12) at its fivefold site"}, {"series": "On surfaces of AlF₃, a metal atom takes 2 tfac in exchange for the surface's halide", "what_changes": "the face or the site", "here": "α-AlF₃(01-12) at its fivefold site"}, {"series": "On α-AlF₃(01-12) at its fivefold site, one Al atom takes 2 of an anionic ligand in exchange for the surface's halide", "what_changes": "the ligand", "here": "tfac"}, {"series": "On α-AlF₃(01-12) at its fivefold site, one Al atom takes one tfac after another", "what_changes": "their number", "here": 2}], "method": {"slab": "The slab was cut from the crystal, at r²SCAN+rVV10's lattice, as a stoichiometric and nonpolar one whose ending the learned potential PET-MAD chose. Both its sides were relaxed in r²SCAN+rVV10 before its lowest atoms were held. For this record DFT relaxed all but the 56 held atoms of the slab's 192 (Al₄₈F₁₄₄), in a periodic cell of 13.87 by 13.87 Å at 88° (1.92 nm²) that is 30 Å high.", "dft": "Plane-wave PAW DFT in our DFT code, with a cutoff of 570 eV (around which the plane waves fade out), the Γ point alone, Gaussian smearing of 0.02 eV and a dipole correction. Each gas is one molecule in a box, at the same cutoff. Structures were converged on r²SCAN+rVV10's own forces, to 0.03 eV/Å unless a doubt says otherwise, by our optimiser, in which a learned potential only chooses the next point. Each energy is then a single point with a search for lower electronic states, magnetic ones included. The values in HSE06-D3(BJ), rev-vdW-DF2, RPBE and ωB97M-V are such single points on r²SCAN+rVV10's structures, and not those methods' own minima or saddles. RPBE has no dispersion term, so can put a state that dispersion binds, as it does a large adsorbed molecule, far too high.", "search": "Each changed surface was searched with the potential PET-MAD-S 1.6, learned from r²SCAN without spin, with D3(BJ) added, in 144 to 576 relaxations from random starts, short hot dynamics, ligands placed anew and hops of anions. Only forms in which every ligand is whole and bonded to the reacting atom, and no other metal atom has moved by over 1.6 Å, were counted. Those counts include a deeper search, from new starts and with more moves of anions, for the surface with 2 tfac on its Al atom and 2 F fewer and the surface without its Al atom and 3 F. The vacancy was also searched without the limit on moves. More starts were then made from these states' forms and their relatives' (with other ligands, or more or fewer, on this slab or a like one), and most were first relaxed and ranked with a second learned potential. Such a start led DFT to the given form of [the surface without its Al atom and 3 F, with its other metal atoms free to change sites]. This record's counts and times leave out that ranking, and the starts that weren't kept. Molecules' shapes and spins were searched with the learned potential OrbMol-v2. DFT relaxed the lowest one or few of each, and its own lowest is given. A lower form may exist.", "crystal": "The bulk crystal is AlF₃ in the space group R-3c, relaxed in r²SCAN+rVV10, with a 5×5×5 mesh of k-points."}, "known_errors": ["This sort missed our check against the temperatures at which chlorosilanes and TiCl₄ begin to etch fluoride powders, which tests only an order. Over 17 cases, the energy of an atom's whole removal from one flat face in r²SCAN+rVV10 put 28 of 38 like pairs (74%) in the measured order, where the mark was 75% and chance gives 50%. Those cases rest on seven slabs, and no other ligand or sort of surface was tested.", "A search with twice the effort and another seed led DFT to a form of one of the changed surfaces over 0.1 eV lower in 11 of 46 repeated cases (by up to 1.33 eV). Those repeats were made without any deeper search. On halides, slabs with 1.5 to 2.1 times the atoms changed 12 cases' energies by 0.076 eV on average (2.1% of their mean size), and by at most 0.22. VASP, on the same structures and where it found the same total moments, changed 26 cases' energies by 0.035 eV on average (1.3% of their mean size), and by at most 0.18. A finer k-mesh changed 24 cases' energies by 0.007 eV on average (0.2% of their mean size), and by at most 0.08.", "With two or more ligands on the atom, one search alone can miss a far lower form. ", "Molecules and crystals passed our check of the changes between like cases, against measured or tabulated enthalpies, which include the vibrations that these energies lack. r²SCAN+rVV10's mean errors, with their shares of the enthalpies' mean size, were 0.17 eV (5%) for 19 sublimations of halides, 0.10 eV (9%) for 13 gaseous dimers and adducts, 0.31 eV (33%) for 9 gas reactions that each exchange two to four F for Cl (half of it from InF₃ alone) and 0.33 eV (35%) for 4 reactions that form gaseous acetylacetonates. In the first two groups its values mostly lie above the enthalpies. On r²SCAN+rVV10's structures the four shares were 4, 8, 50 and 52% in HSE06-D3(BJ); 11, 10, 39 and 46% in rev-vdW-DF2; 43, 42, 41 and 53% in RPBE; 4, 5, 35 and 24% in ωB97M-V.", "Energies are electronic ones, extrapolated to no smearing, with no zero-point, thermal or entropy terms and no spin–orbit coupling. They hold for this slab and coverage, and the slab's size wasn't varied for this case.", "These are differences between minima. No barrier was calculated, nor any decomposition of the ligands, and each gas is the one written molecule, though some would condense or form larger ones."], "values": [{"quantity": "energy to take up the last ligand from its acid", "definition": "[the surface with 1 tfac on its Al atom and 1 F fewer] + Htfac → [the surface with 2 tfac on its Al atom and 2 F fewer] + HF", "eV": {"r²SCAN+rVV10": 0.74, "HSE06-D3(BJ)": 0.85, "rev-vdW-DF2": 0.87, "RPBE": 2.11, "ωB97M-V": 0.59}, "agreement": "The 4 methods with dispersion agree on the sign, and span 0.28 eV, or 38% of r²SCAN+rVV10's value. RPBE, without dispersion, has the same sign as r²SCAN+rVV10."}, {"quantity": "energy for the atom to leave with its ligands", "definition": "[the surface with 2 tfac on its Al atom and 2 F fewer] → [the surface without its Al atom and 3 F] + AlF(tfac)₂", "eV": {"r²SCAN+rVV10": 5.36, "HSE06-D3(BJ)": 4.54, "rev-vdW-DF2": 4.18, "RPBE": 0.54, "ωB97M-V": 5.2}, "agreement": "The 4 methods with dispersion agree on the sign, and span 1.18 eV, or 22% of r²SCAN+rVV10's value. RPBE, without dispersion, has the same sign as r²SCAN+rVV10."}, {"quantity": "energy for the atom to leave as its plain halide", "definition": "[the starting surface] → [the surface without its Al atom and 3 F] + AlF₃", "eV": {"r²SCAN+rVV10": 5.7, "HSE06-D3(BJ)": 5.23, "rev-vdW-DF2": 4.76, "RPBE": 3.24, "ωB97M-V": 5.46}, "agreement": "The 4 methods with dispersion agree on the sign, and span 0.94 eV, or 16% of r²SCAN+rVV10's value. RPBE, without dispersion, has the same sign as r²SCAN+rVV10."}, {"quantity": "energy of the whole removal from this site", "definition": "[the starting surface] + 2 Htfac → [the surface without its Al atom and 3 F] + AlF(tfac)₂ + 2 HF", "eV": {"r²SCAN+rVV10": 4.63, "HSE06-D3(BJ)": 4.17, "rev-vdW-DF2": 3.94, "RPBE": 2.79, "ωB97M-V": 4.31}, "agreement": "The 4 methods with dispersion agree on the sign, and span 0.69 eV, or 15% of r²SCAN+rVV10's value. RPBE, without dispersion, has the same sign as r²SCAN+rVV10."}, {"quantity": "energy of the vacancy's healing", "definition": "[the surface without its Al atom and 3 F] → [the surface without its Al atom and 3 F, with its other metal atoms free to change sites]", "eV": {"r²SCAN+rVV10": -0.71, "HSE06-D3(BJ)": -0.54, "rev-vdW-DF2": -0.72, "RPBE": -0.78, "ωB97M-V": -0.74}, "agreement": "The 4 methods with dispersion agree on the sign, and span 0.20 eV, or 28% of r²SCAN+rVV10's value. RPBE, without dispersion, has the same sign as r²SCAN+rVV10."}, {"quantity": "energy of the whole removal from the bulk crystal", "definition": "[one Al atom's share of the bulk crystal] + 2 Htfac → AlF(tfac)₂ + 2 HF", "eV": {"r²SCAN+rVV10": 2.37, "HSE06-D3(BJ)": 2.07, "rev-vdW-DF2": 2.01, "RPBE": 1.36, "ωB97M-V": 2.1}, "agreement": "The 4 methods with dispersion agree on the sign, and span 0.36 eV, or 15% of r²SCAN+rVV10's value. RPBE, without dispersion, has the same sign as r²SCAN+rVV10."}], "notes": ["In the search for the surface with 2 tfac on its Al atom and 2 F fewer, the learned potential met a form 1.87 eV below its own lowest, in which a ligand was no longer bonded to the reacting atom, and which DFT didn't calculate. That form was passed over, so the state may be metastable.", "The energies of leaving and removal are to the vacancy at the atom's own site. Adding the energy of healing gives them once its neighbours have moved."], "states": {"about": "All of these are r²SCAN+rVV10's, unless a key names another method. An atom's number is its place in the cell, and a bonded neighbour is any atom within about 1.3 times the sum of the covalent radii. A slab's gap and edges are those of the whole thin slab at its k-points, surface states and underside included, so they aren't the material's own. Where a molecule has no bound empty level, its LUMO is a state of its box. The dipole is the whole cell's, and is positive where its positive end is on top. Numbers differ from state to state. Positions are those of the reacting atom, its ligands and their bonded neighbours, or of the atoms around a vacancy, with the vacuum along +z.", "each": [{"state": "the starting surface", "formula": "Al₄₈F₁₄₄", "bonded_neighbours_Å": {"Al16": "F102 1.73, F103 1.75, F101 1.76, F100 1.76, F104 1.76"}, "bonds_that_tie_it_to_the_surface_Å": {"Al16": [1.73, 1.75, 1.76, 1.76, 1.76]}, "bader_charges_e": {"Al16": 2.66}, "gap_eV": {"r²SCAN+rVV10": 6.76, "HSE06-D3(BJ)": 8.2}, "band_edges_from_the_vacuum_eV": {"r²SCAN+rVV10": {"highest_filled": -10.18, "lowest_empty": -3.42}, "HSE06-D3(BJ)": {"highest_filled": -11.37, "lowest_empty": -3.17}}, "dipole_e_Å": 0.0, "positions_Å": "Al16 10.92 3.88 14.53; F100 12.66 4.09 14.42; F101 10.80 5.52 15.13; F102 10.51 4.20 12.88; F103 9.29 3.56 15.10; F104 11.20 2.14 14.41"}, {"state": "the surface with 1 tfac on its Al atom and 1 F fewer", "formula": "Al₄₈C₅H₄O₂F₁₄₆", "other_starts_relaxed_by_dft_lie_higher_by_eV": [0.02, 0.28], "bonded_neighbours_Å": {"Al16": "F104 1.79, F103 1.79, F101 1.80, F102 1.82, F100 1.83, O201 1.82"}, "bonds_that_tie_it_to_the_surface_Å": {"Al16": [1.79, 1.79, 1.8, 1.82, 1.83]}, "ligands'_bonds_to_metal_atoms_Å": ["tfac: O192–Al45 1.79, F196–Al44 2.02, O201–Al16 1.82"], "rise_from_its_starting_place_Å": 0.18, "bader_charges_e": {"Al16": 2.66, "O192": -1.36, "O201": -1.34, "sum over the ligands": -0.83}, "gap_eV": {"r²SCAN+rVV10": 3.51, "HSE06-D3(BJ)": 4.38}, "dipole_e_Å": 1.25}, {"state": "the surface with 2 tfac on its Al atom and 2 F fewer", "formula": "Al₄₈C₁₀H₈O₄F₁₄₈", "other_starts_relaxed_by_dft_lie_higher_by_eV": [0.29], "bonded_neighbours_Å": {"Al16": "F102 1.77, F100 1.82, F103 1.83, F101 1.84, O205 1.83, O200 2.02"}, "bonds_that_tie_it_to_the_surface_Å": {"Al16": [1.77, 1.82, 1.83, 1.84]}, "ligands'_bonds_to_metal_atoms_Å": ["tfac: O191–Al31 1.81, O200–Al15 1.93, O200–Al16 2.02", "tfac: O205–Al16 1.83, O214–Al45 1.79"], "rise_from_its_starting_place_Å": 0.32, "bader_charges_e": {"Al16": 2.66, "O191": -1.33, "O200": -1.41, "O205": -1.35, "O214": -1.38, "sum over the ligands": -1.71}, "gap_eV": {"r²SCAN+rVV10": 3.33, "HSE06-D3(BJ)": 4.16}, "band_edges_from_the_vacuum_eV": {"r²SCAN+rVV10": {"highest_filled": -7.54, "lowest_empty": -4.21}, "HSE06-D3(BJ)": {"highest_filled": -8.05, "lowest_empty": -3.88}}, "dipole_e_Å": 1.37, "positions_Å": "Al15 11.07 7.47 14.81; Al16 10.99 3.86 14.85; Al31 7.64 7.29 14.67; Al45 14.44 3.83 14.87; F100 12.73 4.21 14.45; F101 10.63 4.21 13.08; F102 9.26 3.55 15.08; F103 11.24 2.11 14.36; O191 8.05 6.93 16.39; C192 8.37 6.27 17.39; C193 7.31 6.20 18.51; F194 6.08 6.33 18.04; F195 7.40 5.06 19.21; F196 7.54 7.22 19.37; C197 9.65 5.81 17.72; C198 10.78 5.81 16.94; C199 12.09 5.95 17.62; O200 10.75 5.73 15.58; H201 9.81 5.61 18.77; H202 12.06 5.48 18.61; H203 12.25 7.02 17.77; H204 12.90 5.54 17.04; O205 11.47 3.39 16.55; C206 11.75 2.80 17.62; C207 10.57 2.46 18.56; F208 10.60 3.38 19.57; F209 9.40 2.57 17.96; F210 10.68 1.27 19.13; C211 13.03 2.57 18.14; C212 14.21 3.13 17.65; C213 15.51 2.84 18.32; O214 14.24 3.93 16.65; H215 13.08 1.99 19.05; H216 16.06 3.77 18.46; H217 15.39 2.32 19.27; H218 16.12 2.21 17.66"}, {"state": "Htfac", "formula": "C₅H₅O₂F₃", "bonded_neighbours_Å": {"H1": "O11 1.02"}, "bader_charges_e": {"H1": 0.65, "O11": -1.19}}, {"state": "HF", "formula": "HF", "bonded_neighbours_Å": {"H1": "F2 0.92"}, "bader_charges_e": {"H1": 0.72, "F2": -0.72}}, {"state": "the surface without its Al atom and 3 F", "formula": "Al₄₇F₁₄₁", "other_starts_relaxed_by_dft_lie_higher_by_eV": [0.11, 0.18, 0.31], "bonded_neighbours_Å": {"F100": "Al14 1.70", "F101": "Al17 1.64", "Al35": "F176 1.64, F146 1.74, F91 1.78, F103 1.85, F141 1.87", "Al15": "F174 1.64, F98 1.77, F97 1.80, F99 1.82, F137 1.84", "Al17": "F101 1.64, F60 1.76, F114 1.81, F64 1.83, F102 1.83", "Al44": "F179 1.64, F171 1.72, F166 1.77, F167 1.85, F172 1.88", "F99": "Al43 1.78, Al15 1.82", "Al43": "F170 1.73, F168 1.75, F172 1.76, F169 1.77, F99 1.78"}, "gap_eV": {"r²SCAN+rVV10": 6.02, "HSE06-D3(BJ)": 7.42}, "dipole_e_Å": 0.46, "positions_Å": "Al15 11.12 7.30 14.75; Al17 10.87 0.34 14.80; Al35 7.53 3.87 14.70; Al43 14.56 7.33 14.50; Al44 14.53 3.80 14.86; F99 12.89 7.02 15.03; F100 10.51 4.28 12.85; F101 11.01 1.89 15.33"}, {"state": "AlF(tfac)₂", "formula": "AlC₁₀H₈O₄F₇", "other_starts_relaxed_by_dft_lie_higher_by_eV": [0.03], "bonded_neighbours_Å": {"Al1": "F2 1.66, O17 1.83, O3 1.83, O12 1.89, O26 1.89"}, "bader_charges_e": {"Al1": 2.61, "F2": -0.88, "O3": -1.33, "O12": -1.3, "O17": -1.33, "O26": -1.31}, "homo_lumo_gap_eV": {"r²SCAN+rVV10": 3.67, "HSE06-D3(BJ)": 4.53}, "positions_Å": "Al1 7.91 10.77 10.76; F2 6.36 10.34 11.17; O3 8.29 11.32 9.06; C4 8.21 12.49 8.56; C5 8.52 12.52 7.07; F6 9.76 12.05 6.85; F7 7.67 11.73 6.40; F8 8.44 13.75 6.55; C9 7.90 13.65 9.23; C10 7.65 13.62 10.62; C11 7.32 14.88 11.36; O12 7.70 12.56 11.30; H13 7.86 14.58 8.69; H14 7.45 15.77 10.74; H15 7.93 14.95 12.25; H16 6.28 14.82 11.69; O17 9.24 10.68 12.01; C18 9.98 9.69 12.33; C19 10.92 10.01 13.49; F20 11.72 11.04 13.17; F21 10.22 10.36 14.58; F22 11.70 8.97 13.82; C23 10.00 8.45 11.74; C24 9.15 8.18 10.64; C25 9.17 6.83 9.99; O26 8.36 9.03 10.17; H27 10.67 7.69 12.11; H28 9.25 6.96 8.91; H29 8.20 6.35 10.17; H30 9.97 6.20 10.36"}, {"state": "AlF₃", "formula": "AlF₃", "bonded_neighbours_Å": {"Al1": "F4 1.63, F3 1.63, F2 1.63"}, "bader_charges_e": {"Al1": 2.6, "F4": -0.87}}, {"state": "the surface without its Al atom and 3 F, with its other metal atoms free to change sites", "formula": "Al₄₇F₁₄₁", "other_starts_relaxed_by_dft_lie_higher_by_eV": [0.34, 0.46, 0.76, 0.89], "bonded_neighbours_Å": {"Al44": "F101 1.77, F100 1.78, F99 1.81, F91 1.90, F102 1.93, F142 1.97", "F102": "Al17 1.89, Al44 1.93", "F99": "Al44 1.81, Al15 1.90", "F100": "Al44 1.78, Al14 1.80", "F101": "Al44 1.77, Al35 1.84", "Al35": "F177 1.63, F175 1.81, F104 1.82, F178 1.83, F101 1.84", "Al16": "F136 1.76, F149 1.78, F105 1.80, F178 1.82, F104 1.82, F103 1.83", "Al33": "F171 1.63, F148 1.77, F147 1.80, F172 1.81, F166 1.89"}, "gap_eV": {"r²SCAN+rVV10": 6.68, "HSE06-D3(BJ)": 8.1}, "dipole_e_Å": 0.27}]}, "run_times": ["r²SCAN+rVV10 relaxation in our DFT code, with the learned potential PET-MAD choosing the steps, 15 runs (188 to 218 atoms): 57 to 580 s each on 16 vCPUs (AMD EPYC, AMD EPYC 9755, Intel Xeon, Intel Xeon 6975P-C).", "r²SCAN+rVV10 single point in our DFT code, with a search for lower electronic states, 15 runs (188 to 218 atoms): 75 to 365 s each on 16 vCPUs (AMD EPYC, AMD EPYC 9755, Intel Xeon, Intel Xeon 6975P-C).", "search for low forms with the learned potential PET-MAD and D3(BJ), 5 runs (188 to 218 atoms): 3,344 to 7,490 s each on 16 vCPUs (AMD EPYC, Intel Xeon).", "search for low forms with the learned potential PET-MAD and D3(BJ), 3 runs (188 to 192 atoms): 2,976 to 3,801 s each on 32 vCPUs (AMD EPYC).", "rev-vdW-DF2 single point in our DFT code, with a search for lower electronic states, 5 runs (188 to 218 atoms): 57 to 208 s each on 16 vCPUs (AMD EPYC, AMD EPYC 9755, Intel Xeon, Intel Xeon 6975P-C).", "RPBE single point in our DFT code, with a search for lower electronic states, 5 runs (188 to 218 atoms): 40 to 112 s each on 16 vCPUs (AMD EPYC, AMD EPYC 9755, Intel Xeon 6975P-C).", "HSE06-D3(BJ) single point in our DFT code, with a search for lower electronic states, 2 runs (188 to 192 atoms): 16 to 24 s each on one H200.", "ωB97M-V single point in our DFT code, with a search for lower electronic states, 2 runs (188 to 192 atoms): 45 to 52 s each on one H200.", "HSE06-D3(BJ) single point in our DFT code, with a search for lower electronic states, 3 runs (188 to 218 atoms): 25 to 29 s each on one H100.", "ωB97M-V single point in our DFT code, with a search for lower electronic states, 3 runs (188 to 218 atoms): 46 to 62 s each on one H100.", "search for a molecule's low forms with the learned potential OrbMol-v2, 4 runs (2 to 30 atoms): 16 to 234 s each on 8 vCPUs (AMD EPYC).", "r²SCAN+rVV10 relaxation of a molecule in our DFT code, with the learned potential OrbMol-v2 choosing the steps, 5 runs (2 to 30 atoms): 12 to 183 s each on 16 vCPUs (AMD EPYC, Intel Xeon).", "r²SCAN+rVV10 single point of a molecule in our DFT code, with a search for lower electronic states, 3 runs (15 to 30 atoms): 43 to 215 s each on 16 vCPUs (AMD EPYC, Intel Xeon).", "rev-vdW-DF2 single point of a molecule in our DFT code, with a search for lower electronic states, 2 runs (15 to 30 atoms): 20 to 61 s each on 16 vCPUs (AMD EPYC, Intel Xeon).", "RPBE single point of a molecule in our DFT code, with a search for lower electronic states, 2 runs (15 to 30 atoms): 10 to 31 s each on 16 vCPUs (AMD EPYC).", "HSE06-D3(BJ) single point of a molecule in our DFT code, with a search for lower electronic states (15 atoms): 19 s on one H200.", "ωB97M-V single point of a molecule in our DFT code, with a search for lower electronic states (15 atoms): 22 s on one H200.", "r²SCAN+rVV10 single point of a molecule in our DFT code, with a search for lower electronic states, 2 runs (2 to 4 atoms): 29 to 32 s each on 8 vCPUs (AMD EPYC).", "rev-vdW-DF2 single point of a molecule in our DFT code, with a search for lower electronic states, 2 runs (2 to 4 atoms): 18 s each on 8 vCPUs (AMD EPYC).", "RPBE single point of a molecule in our DFT code, with a search for lower electronic states, 2 runs (2 to 4 atoms): 9 to 10 s each on 8 vCPUs (AMD EPYC).", "HSE06-D3(BJ) single point of a molecule in our DFT code, with a search for lower electronic states, 2 runs (2 to 4 atoms): 19 to 20 s each on 8 vCPUs (AMD EPYC).", "ωB97M-V single point of a molecule in our DFT code, with a search for lower electronic states, 2 runs (2 to 4 atoms): 63 to 66 s each on 8 vCPUs (AMD EPYC).", "HSE06-D3(BJ) single point of a molecule in our DFT code, with a search for lower electronic states (30 atoms): 125 s on 16 vCPUs (AMD EPYC).", "a run of our DFT code that needed more memory (30 atoms): 183 s on 16 vCPUs (AMD EPYC).", "ωB97M-V single point of a molecule in our DFT code, with a search for lower electronic states (30 atoms): 35 s on one H100.", "r²SCAN+rVV10 single point of the bulk crystal in our DFT code, with a search for lower electronic states (8 atoms): 4 s on 16 vCPUs (AMD EPYC).", "rev-vdW-DF2 single point of the bulk crystal in our DFT code, with a search for lower electronic states (8 atoms): 4 s on 16 vCPUs (AMD EPYC).", "RPBE single point of the bulk crystal in our DFT code, with a search for lower electronic states (8 atoms): 3 s on 16 vCPUs (AMD EPYC).", "HSE06-D3(BJ) single point of the bulk crystal in our DFT code, with a search for lower electronic states (8 atoms): 42 s on 16 vCPUs (AMD EPYC).", "ωB97M-V single point of the bulk crystal in our DFT code, with a search for lower electronic states (8 atoms): 23 s on one H200."]}